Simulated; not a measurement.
{"formula": "Ni5GeAs2", "space_group": "Immm", "property": "electric field gradients and quadrupole couplings", "method": {"name": "r²SCAN", "program": "our DFT code", "known_error": "In our tests on 74 crystals, 83 quadrupole couplings of various elements lay typically 10% from the measured ones, and within 25% four times in five, though small ones can be far off."}, "notes": ["The gradients are for atoms at rest. Vzz is the tensor's principal value of largest size. A coupling is the size of eQVzz/h, for the isotope's tabulated quadrupole moment Q (Stone, IAEA, INDC(NDS)-0833, 2021). A site's number counts its element's sites in the structure's order."], "caution": "Some of these results are doubtful; see the notes after them.", "structure": {"cell": {"a": 3.6, "b": 4.998, "c": 11.218}, "sites": [["Ni", "2a", 0, 0, 0], ["Ni", "8l", 0, 0.2502, 0.3841], ["Ge", "2d", 0.5, 0, 0.5], ["As", "4i", 0, 0, 0.2093]], "relaxed_in": "r²SCAN", "starting_structure": "a calculated one from the Alexandria database"}, "values": {"sites": {"Ni1": {"Vzz_1e21_V_per_m2": -7.12, "asymmetry": 0.35, "isotope": "61Ni", "quadrupole_coupling_size_MHz": 27.9, "highest_NQR_line_MHz": 14.2}, "Ni2": {"Vzz_1e21_V_per_m2": -2.26, "asymmetry": 0.74, "isotope": "61Ni", "quadrupole_coupling_size_MHz": 8.84, "highest_NQR_line_MHz": 4.81}, "Ge": {"Vzz_1e21_V_per_m2": 6.83, "asymmetry": 0.13, "isotope": "73Ge", "quadrupole_coupling_size_MHz": 32.4, "highest_NQR_line_MHz": 5.39}, "As": {"Vzz_1e21_V_per_m2": -10.5, "asymmetry": 0.38, "Vzz_axis": "along c (towards a neighbouring Ni)", "isotope": "75As", "quadrupole_coupling_size_MHz": 79.2, "highest_NQR_line_MHz": 40.5}}}, "ground_state": {"method": "r²SCAN", "program": "our DFT code", "energy_above_hull_meV_per_atom": 58, "magnetic_order": "none"}, "notes_on_the_results": {"notes": ["By Löwdin's projections, As's p orbital along the axis of Vzz holds 1.32 electrons, and the two across it 1.19 each on average. These counts move charge from anions to cations, so they compare only between sites with like neighbours, and to about 0.03 electron. In our tests an imbalance of under 0.2 electron followed the gradient poorly.", "The gradient at Ni1 and Ni2 is less sure than the known error says. In our repeats of gradients over 0.3 × 10²¹ V/m² that passed our other checks, our DFT code's and VASP's sizes differed by over a quarter at 17 of 48 sites of Ni and 12 of 44 of Ir, against 4% of all others.", "At Ni1, Ni2 and Ge, a coarser mesh of k-points may change the gradient by up to a quarter, or by 0.04 × 10²¹ V/m² where it is small."]}, "run_times": {"this_property": ["Our DFT code, r²SCAN single point with electric field gradients, 2 runs (8 atoms): 18 s (1,920 k-points) and 68 s (4,320 k-points) on 16 vCPUs.", "Our DFT code, r²SCAN single point (8 atoms, 960 k-points): 37 s on 4 vCPUs (AMD EPYC).", "Together these used 25 vCPU-minutes."]}}